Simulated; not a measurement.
{"formula": "Cu2BeSnSe4", "space_group": "I-4", "property": "Seebeck coefficient against doping and temperature", "of": {"carriers": "holes"}, "method": {"name": "Boltzmann equation at a constant relaxation time, on r²SCAN's bands with spin–orbit coupling", "program": "Our DFT code and BoltzTraP2 26.3.1", "known_error": "In our tests on 18 doped crystals with gaps under 1 eV in r²SCAN, it missed 76 measured coefficients by 24 μV/K in the median, and nine in ten by under 100."}, "notes": ["BoltzTraP2 interpolated the bands from 326 k-points that symmetry leaves distinct, and misses further points near the edges by about 1 meV.", "The undoped values hang on the gap, and the coefficient above all on the assumption that electrons and holes have the same relaxation time. At 300 K they hold only for a perfect crystal, since a real one's defects can outnumber so few carriers.", "Each mass is that of one parabolic band with as many holes and the same conductivity or Seebeck coefficient. Those are of the holes alone, and count the undoped crystal's own among them.", "The values without an axis are for grains of all orientations side by side.", "While one sign of carrier conducts, the coefficient depends on how the relaxation time changes with energy, and not on its length. The second set of values has scattering in proportion to the density of states, which in doped crystals missed measurements by more, nearly always falling short, and sometimes had the wrong sign.", "Doping only moves the Fermi level in the static crystal's bands, which is crude at 10²¹ per cm³. Phonon drag and polarons are left out, and whether the crystal can be so doped or so heated isn't calculated.", "The remaining notes are on the crystal's structure and ground state.", "r²SCAN puts Cu's and Ag's filled d levels too high, so such a compound's gap is typically 0.6 to 1.1 eV too narrow, and can close."], "caution": "Some of these results are doubtful; see the notes after them.", "structure": {"cell": {"a": 5.593, "c": 11.016}, "sites": [["Cu", "2a", 0, 0, 0], ["Cu", "2c", 0, 0.5, 0.25], ["Be", "2b", 0, 0, 0.5], ["Sn", "2d", 0, 0.5, 0.75], ["Se", "8g", 0.224, 0.2507, 0.3871]], "relaxed_in": "r²SCAN", "starting_structure": "a calculated one, made by putting other elements into a structure from the Materials Project or the Crystallography Open Database and relaxing it with the learned potential PET-OMat"}, "values": {"net_doping_per_cm3": [1e+18, 1e+19, 1e+20, 1e+21], "seebeck_coefficient_microvolt_per_K": {"300 K": [555, 360, 185, 73], "600 K": [211, 472, 290, 130], "900 K": [-141, 158, 342, 171]}, "seebeck_coefficient_with_scattering_by_density_of_states_microvolt_per_K": {"300 K": [461, 269, 108, 32], "600 K": [-388, 180, 196, 61], "900 K": [-234, -260, 124, 93]}, "seebeck_coefficient_by_axis_microvolt_per_K": {"a": {"300 K": [555, 359, 185, 75], "600 K": [169, 471, 291, 131], "900 K": [-176, 117, 341, 171]}, "c": {"300 K": [555, 360, 186, 71], "600 K": [292, 474, 289, 129], "900 K": [-55, 238, 344, 170]}}, "conductivity_over_relaxation_time_1e18_per_ohm_m_s": {"300 K": [0.032, 0.32, 3.1, 28], "600 K": [0.053, 0.29, 2.9, 26], "900 K": [0.53, 0.49, 2.5, 23]}, "conductivity_over_relaxation_time_by_axis_1e18_per_ohm_m_s": {"a": {"300 K": [0.03, 0.3, 2.9, 26], "600 K": [0.052, 0.28, 2.7, 24], "900 K": [0.56, 0.49, 2.4, 21]}, "c": {"300 K": [0.037, 0.36, 3.5, 31], "600 K": [0.054, 0.33, 3.2, 29], "900 K": [0.47, 0.49, 2.8, 25]}}, "undoped_seebeck_coefficient_microvolt_per_K": {"300 K": -559, "600 K": -268, "900 K": -170}, "undoped_seebeck_coefficient_with_scattering_by_density_of_states_microvolt_per_K": {"300 K": -720, "600 K": -345, "900 K": -228}, "undoped_seebeck_coefficient_by_axis_microvolt_per_K": {"a": {"300 K": -587, "600 K": -296, "900 K": -203}, "c": {"300 K": -496, "600 K": -201, "900 K": -90}}, "undoped_conductivity_over_relaxation_time_1e18_per_ohm_m_s": {"300 K": 0.00027, "600 K": 0.064, "900 K": 0.55}, "undoped_conductivity_over_relaxation_time_by_axis_1e18_per_ohm_m_s": {"a": {"300 K": 0.00028, "600 K": 0.067, "900 K": 0.59}, "c": {"300 K": 0.00024, "600 K": 0.058, "900 K": 0.48}}, "undoped_carriers_of_each_sign_per_cm3": {"300 K": 1100000000000000.0, "600 K": 4.2e+17, "900 K": 5e+18}, "fermi_level_below_the_valence_band_top_eV": {"300 K": [-0.09, -0.03, 0.04, 0.18], "600 K": [-0.25, -0.14, -0.01, 0.16], "900 K": [-0.32, -0.26, -0.09, 0.12]}, "conductivity_mass_in_electron_masses": {"300 K": [0.87, 0.87, 0.9, 1.0], "600 K": [0.97, 0.97, 0.98, 1.1], "900 K": [1.1, 1.1, 1.1, 1.2]}, "seebeck_mass_in_electron_masses": {"300 K": [1.6, 1.6, 1.8, 2.5], "600 K": [2.1, 2.1, 2.2, 2.5], "900 K": [2.3, 2.3, 2.4, 2.5]}, "highest_power_factor_over_relaxation_time_1e10_W_per_m_K2_s": {"300 K": 15, "600 K": 44, "900 K": 66}, "doping_at_that_power_factor_per_cm3": {"300 K": 8e+20, "600 K": 1e+21, "900 K": 1e+21}, "seebeck_coefficient_at_that_power_factor_microvolt_per_K": {"300 K": 84, "600 K": 130, "900 K": 171}, "with_a_coefficient_of_at_least_100_microvolt_per_K": {"highest_power_factor_over_relaxation_time_1e10_W_per_m_K2_s": {"300 K": 15}, "doping_at_that_power_factor_per_cm3": {"300 K": 5e+20}, "seebeck_coefficient_at_that_power_factor_microvolt_per_K": {"300 K": 101}}, "gap_of_these_bands_eV": 0.45}, "ground_state": {"method": "r²SCAN", "program": "our DFT code", "energy_above_hull_meV_per_atom": 18, "magnetic_order": "none"}, "repeats": [{"of": "Boltzmann transport at a constant relaxation time", "report": ["It rests on VASP's bands in r²SCAN, with spin–orbit coupling. Only the bands were repeated. Any amount by which they were moved apart is set by the first code's gaps, and is unchecked. The interpolation, the sums and what is assumed of the scattering are the same for both codes.", "The bands then have a gap of 0.43 eV.", "At the same dopings, the Seebeck coefficients in μV/K are 554, 359, 185 and 73 at 300 K; 171, 470, 290 and 130 at 600 K; −142, 140, 341 and 171 at 900 K.", "Undoped, the coefficient is −542 at 300 K; −265 at 600 K; −168 at 900 K.", "The doped conductivities over the relaxation time, in 10¹⁸/(Ω m s), are 0.032, 0.32, 3.1 and 28 at 300 K; 0.057, 0.29, 2.9 and 26 at 600 K; 0.56, 0.51, 2.5 and 23 at 900 K."], "run_times": {"this_calculation": ["BoltzTraP2, band interpolation and Boltzmann transport (8 atoms, 12 bands, 319 irreducible k-points): 14 s on 4 vCPUs (AMD EPYC).", "BoltzTraP2, band interpolation and search for valleys (8 atoms, 12 bands, 319 irreducible k-points): 11 s on 4 vCPUs (AMD EPYC)."]}}], "notes_on_the_results": {"notes": ["The undoped crystal's own electrons and holes change the coefficient by 10 μV/K or more up to 10¹⁸ per cm³ at 600 K and up to 10¹⁹ at 900 K, and the second set's often at heavier doping and lower temperature too. Those values, of which some even have their sign reversed, hang on the gap, and on giving electrons and holes the same relaxation time. r²SCAN usually makes a gap too narrow. HSE06 gives these bands a gap of 1.12 eV.", "The bands have a gap of 0.45 eV, against a gap of 0.48 eV without spin–orbit coupling.", "Within 0.3 eV of their top, the valence bands have maxima at Γ (one valley, shared by 2 bands) and at Γ (one valley, 0.15 eV lower).", "The highest power factor is sought among the dopings of 10¹⁷ to 10²¹ per cm³ that give the coefficient the carriers' own sign, and leave the Fermi level within 0.5 eV of the gap. At 600 and 900 K it is still rising at one of those limits. At 300 K its coefficient is under 100 μV/K in size, so the carriers' own conduction of heat would leave a poor thermoelectric."]}, "run_times": {"this_property": ["Our DFT code, r²SCAN+SOC single point with band energies, 4 runs (8 atoms, 128 k-points): from 14 s (bands at 15 k-points) to 50 s (bands at 170 k-points) on 16 vCPUs (AMD EPYC), summing to 2.1 min.", "BoltzTraP2, band interpolation and Boltzmann transport (8 atoms, 12 bands, 326 irreducible k-points): 14 s on 4 vCPUs (AMD EPYC).", "BoltzTraP2, band interpolation and search for valleys (8 atoms, 12 bands, 326 irreducible k-points): 13 s on 4 vCPUs (AMD EPYC).", "Together these used 36 vCPU-minutes."]}}